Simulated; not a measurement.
{"step": "Sc(Me-amd)Cp2* → Sc(Me-amd)(Cp)* + (Cp)*", "covered_by": "CH3CH(CH2)CH3*, 5 in the cell, or 2.5 a nm²", "abbreviations": {"CH3CH(CH2)CH3": "isobutyl, C4H9", "Me-amd": "N,N'-dimethylacetamidinate, C4H9N2", "Cp": "cyclopentadienyl, C5H5"}, "face": "Al₃Sc(111)", "about": "Part of a network of reactions for the thermal atomic layer deposition of Al3Sc on itself. The slab was cut from the crystal at rev-vdW-DF2's lattice (a = 4.094 Å), and is 7.3 Å thick, with its lowest 50% of atoms held and Al and Sc outermost. In rev-vdW-DF2 it had the lowest surface energy of 9 endings of 5 low-index faces that aren't polar, each in its smallest cell, at chemical potentials midway between those of the film's equilibria with its two neighbouring solids. In rev-vdW-DF2's tests of this slab with Cl, CO and an adatom, a finer k-mesh than the energies' moved an energy of adsorption by up to 0.03 eV (2.3%), a wider cell (where the site was the same) by 0.04 eV (2.8%), and more held layers by 0.11 eV (7.6%), where the percentages are of those energies' mean size.", "method": "Plane-wave PAW DFT in our DFT code. rev-vdW-DF2 made the structures and vibrations, from starts that learned potentials proposed, and r²SCAN+rVV10, optB88-vdW and RPBE are single points on those structures. optB88-vdW is close kin to rev-vdW-DF2, so their agreement shows little. RPBE has no dispersion, so it binds large fragments too weakly, to the slab and to each other. A star marks what is adsorbed. Energies are electronic, with no zero-point energy unless they say so. PET-MAD ran with D3 dispersion. The slab is Al84Sc28, with its lowest 56 atoms held, in a cell of 2.03 nm² by 30 Å, with a dipole correction. Its k-mesh is 2×2 shifted for structures and 2×2 shifted for energies, which are extrapolated from a Gaussian smearing of 0.2 eV. Each energy had a search for lower electronic states. rev-vdW-DF2's also tested for a magnet, and the other methods have spin only where it found one. In a bond or a structure the slab's atoms are marked (s) and the layer's (l), and z is from the slab's highest atom under the layer alone. Atoms count as bonded within 1.22 times the sum of their covalent radii plus 0.1 Å, and hollows of different stacking aren't told apart. Wavenumbers are with the slab held still, so by the reduced mass the stretch of a bond to one of its atoms is too low, by up to about half where that atom is much the lighter. The layer is held still too, so the stretch of a heavy atom's bond to one of its light atoms can be several times too low. The layer's copies are spectators, and whatever the equation names is added to them. Every structure has that same count, which stay whole on the slab but are arranged anew, and its energy is taken against the layer alone, as its own search arranged it, which needn't be the lowest way. What is added can squeeze the spectators into the rest of a small cell, which can cost more than on a wide face at this coverage. Only a metal atom that is added, bare or in a complex, may bond to spectators, and not if one of its ligands is their like. Any other bond to one counts as another species, and so as another step. Whether such a layer would form, or last at a process's temperature, isn't tested here. Each reactant and product is at its lowest found, in a cell of its own with the whole layer. But Sc(Me-amd)Cp2* was sought by landing the free molecule, so a lower form may lie behind a barrier. A path may pass through such a form, and the values still count from the given one.", "the_layer_alone_in_rev-vdW-DF2": {"copies_by_their_bonds": {"C to 1 Al and 1 Sc; H to 1 Sc": 5}}, "search": "The learned potential PET-MAD began 32 scans, tried tops in 96 further arrangements of the spectators, and refined the lowest. Another search began from a low pose of Sc(Me-amd)Cp2* that DFT had relaxed. DFT tried only the lowest few paths, and a lower one may exist. Moves between sites, of the spectators too, are taken to be faster than the step.", "known_errors": ["Against 15 barriers of small molecules on Ru, Rh, Ir and NiAl, derived from measurements (three are those of functionals that match molecular beams, one of them RPBE), the mean absolute error was 0.41 eV (46% of the mean size) in rev-vdW-DF2, 0.50 (55%) in r²SCAN+rVV10, 0.35 (39%) in optB88-vdW and 0.16 (18%) in RPBE. On average rev-vdW-DF2 put the 7 from the gas 0.56 eV (77%) too low, the 5 splittings on the surface 0.29 eV (31%) too low and the 3 recombinations 0.28 eV (22%) too high. In rev-vdW-DF2, 29 differences between them of over 0.2 eV (0.87 on average) were 58% off, and 86% had the right sign. So rev-vdW-DF2 missed our pass mark (0.2 eV and 25%, with differences under 50% off and 85% right in sign). RPBE met it. Trends between faces are barely tested. No measured case had a halogen, a precursor or a large ligand, or was on Mo or a silicide.", "In all 26 whole reactions that were checked against tabulated enthalpies (of metal halides, carbonyls and RuO₄), all four methods put the way from the gaseous precursor to the film too far uphill, by a mean 1.6 to 1.9 eV a molecule (47% to 57% of the mean size). Their spread doesn't show this error, and how it's shared among the steps is unknown.", "That check is of clean faces. Among spectators only two values were checked, water's binding among O on Ru and CO's barrier to burning among O on Rh (with 0.44 of a layer, against the measured 0.5), and the mean absolute error was 0.18 eV (20% of the mean size) in rev-vdW-DF2, 0.33 (37%) in r²SCAN+rVV10, 0.18 (21%) in optB88-vdW and 0.27 (30%) in RPBE. These are too few for a pass.", "A lower arrangement may exist. A fragment that is no step's reactant has seldom had such a start.", "Of 161 random states and tops on covered faces, a search twice as long from another seed found one lower by over 0.1 eV for 29 (18%), by 1.12 eV at most, and only a higher one for 25. It found one for 1 of the 2 that had none.", "In 14 random cases with no spin in the narrower cells, VASP's r²SCAN+rVV10 gave the saddles' heights over their two ends within 0.008 eV of this program's on average (1.0% of their mean size), and 0.04 eV at worst."], "outcome": "On the lowest proposed path DFT found no saddle, and its start relaxed straight to the products. The top is no stationary point: DFT relaxed it with its reacting coordinates held where PET-MAD's path was highest, and with springs on any other bond within the adsorbate that was about to part.", "top_above_the_reactants_eV": {"covered": {"r²SCAN+rVV10": 1.41, "optB88-vdW": 1.32, "RPBE": 1.89}}, "top_above_the_free_molecule_eV": {"covered": {"r²SCAN+rVV10": 0.04, "optB88-vdW": -0.32, "RPBE": 2.6, "signs": "differ"}}, "rates": {"about": "By transition-state theory, at kT/h over the highest in free energy of the top and the two sides, with no tunnelling, diffusion or count of equivalent paths. Where two fragments meet, a constant is per site, and is to be multiplied by both coverages. The adsorbate's atoms vibrate harmonically on a rigid slab, with imaginary modes and those under 50 cm⁻¹ raised to that, which understates the entropy of what is loosely bound. They leave out the layer's own vibrations and the entropy of its arrangements. The products apart have no energy here, so no rise to them is counted.", "°C": [200, 300, 400], "forward": {"rev-vdW-DF2_zero_point_change_to_the_top_eV": -0.04, "rev-vdW-DF2_prefactor_over_the_top_at_300_°C_per_s": "2.3e+12", "log10_rate_constant_per_s": {"rev-vdW-DF2": [-2.0, 0.5, 2.3], "r²SCAN+rVV10": [-2.3, 0.3, 2.1], "optB88-vdW": [-1.3, 1.1, 2.8], "RPBE": [-7.4, -3.9, -1.5], "range": [6.1, 5.0, 4.3], "range_without_RPBE": [1.0, 0.8, 0.7]}}, "from_the_gas": {"about": "Of an ideal gas that is trapped at every collision, and then either leaves or takes this step, on 15 sites a nm². It assumes a free way to where the path begins, which may be a ready hole in the layer, so the real chance may be orders of magnitude lower.", "collisions_per_site_and_s_at_10_Pa": [5000.0, 4500.0, 4200.0], "log10_chance_per_collision_if_the_way_in_is_free": {"rev-vdW-DF2": [-7.6, -7.4, -7.2], "r²SCAN+rVV10": [-7.9, -7.6, -7.4], "optB88-vdW": [-3.9, -4.4, -4.7], "RPBE": [-35.1, -30.1, -26.6], "range": [31.2, 25.7, 21.9], "range_without_RPBE": [4.0, 3.2, 2.7]}}}, "in_rev-vdW-DF2": {"apart": {"Sc(Me-amd)Cp2*": "C to 1 Sc (×5)"}, "along_the_path": {"top": {"eV_against_the_top_on_the_structures_mesh": 0.0, "parting_Sc1–C19_Å": 2.58, "bonded": "C to 1 Sc (×5)"}, "after": {"eV_against_the_top_on_the_structures_mesh": -0.8, "parting_Sc1–C19_Å": 3.56, "bonded": "Sc to 2 Al and 1 Sc; N to 1 Sc; C to 1 Sc (×5)"}}, "at_the_top": {"bonds_to_the_slab_Å": {"C17–Sc(s)": [2.51], "C19–Sc(s)": [2.52], "C21–Sc(s)": [2.57], "C23–Sc(s)": [2.6], "C25–Sc(s)": [2.59]}, "own_bonds_Å": {"Sc1–N6": 2.15, "C2–N6": 1.45, "Sc1–C7": 2.54, "N6–C7": 1.34, "C7–C8": 1.5, "Sc1–N12": 2.12, "C7–N12": 1.34, "N12–C13": 1.45, "Sc1–C17": 2.79, "Sc1–C19": 2.58, "C17–C19": 1.44, "C19–C21": 1.43, "C21–C23": 1.42, "C17–C25": 1.42, "C23–C25": 1.42, "Sc1–C27": 2.46, "Sc1–C29": 2.45, "C27–C29": 1.42, "Sc1–C31": 2.46, "C29–C31": 1.42, "Sc1–C33": 2.48, "C31–C33": 1.42, "Sc1–C35": 2.48, "C27–C35": 1.42, "C33–C35": 1.42}, "bader_charge_e": -0.16, "bader_charges_e": {"Sc1": 1.78, "C2": 0.37, "N6": -1.21, "C7": 0.98, "C8": 0.0, "N12": -1.21, "C13": 0.35, "C17": -0.26, "C19": -0.3, "C21": -0.14, "C23": -0.12, "C25": -0.13, "C27": -0.16, "C29": -0.15, "C31": -0.13, "C33": -0.15, "C35": -0.16}, "work_function_eV": {"the_layer_alone": 3.83, "with_it": 3.23}, "wavenumbers_cm-1": "26i 35 39 57 60 63 69 78 79 90 100 104 118 127 146 157 184 189 221 230 248 253 264 281 296 326 327 379 541 553 568 576 590 603 606 727 744 752 770 775 784 790 816 819 826 832 834 849 869 880 936 982 1002 1004 1009 1014 1044 1050 1053 1054 1062 1078 1087 1100 1112 1122 1135 1207 1240 1247 1334 1336 1339 1354 1358 1376 1392 1405 1409 1413 1415 1424 1427 1428 1434 1445 1449 1460 1501 2865 2888 2933 2936 2943 2946 2970 3002 3003 3024 3058 3110 3116 3126 3131 3135 3142 3143 3154", "to_the_nearest_spectators_Å": ["H22–H(l) 2.06", "H16–H(l) 2.07", "H26–H(l) 2.18"], "structure_Å": "Sc1 0.00 0.00 3.47; C2 0.07 2.83 5.41; H3 -0.26 3.84 5.10; H4 -0.21 2.70 6.47; H5 1.17 2.82 5.35; N6 -0.46 1.79 4.56; C7 -1.77 1.58 4.38; C8 -2.85 2.32 5.10; H9 -3.33 1.65 5.84; H10 -2.48 3.20 5.63; H11 -3.64 2.63 4.39; N12 -2.03 0.58 3.52; C13 -3.37 0.03 3.40; H14 -3.74 -0.38 4.36; H15 -3.36 -0.78 2.66; H16 -4.09 0.79 3.06; C17 1.50 1.96 2.18; H18 0.43 2.15 2.04; C19 2.17 0.70 2.27; H20 1.78 -0.30 2.00; C21 3.55 0.95 2.54; H22 4.32 0.19 2.67; C23 3.72 2.35 2.64; H24 4.66 2.86 2.84; C25 2.46 2.97 2.45; H26 2.25 4.03 2.53; C27 1.47 -1.47 4.78; H28 2.51 -1.19 4.92; C29 0.39 -1.11 5.62; H30 0.45 -0.50 6.52; C31 -0.80 -1.68 5.07; H32 -1.80 -1.59 5.48; C33 -0.44 -2.40 3.90; H34 -1.12 -2.93 3.24; C35 0.96 -2.27 3.72; H36 1.53 -2.69 2.90; Sc(s) 3.02 1.84 0.19; H(l) 5.17 -1.60 2.11; H(l) -5.82 1.17 1.97; H(l) 2.79 6.11 2.17"}}, "notes": ["On the clean face's lowest proposed path DFT found no saddle, as it only falls towards the products, so there is no top to compare.", "In RPBE the reactant lies above the free molecule at this structure, so barriers and rates from that state mean little there."], "doubts": ["The barrier to getting through the layer from the gas has no estimate here, and may be what limits this step."], "run_times": ["a search for a fragment's layers with the learned potential PET-MAD (268 atoms): 8,080 s on 16 vCPUs (Intel Xeon).", "anneals by molecular dynamics, and relaxations with a learned potential, and not DFT (177 atoms): 40 s on one shared H100.", "relaxations with a learned potential, and not DFT (177 atoms): 1 s on one shared H100.", "rev-vdW-DF2 relaxation of a slab in our DFT code, 4 runs (177 atoms): 186 to 305 s each on 16 vCPUs (AMD EPYC, Intel Xeon).", "rev-vdW-DF2 single point on a slab in our DFT code, with a search for lower electronic states, 4 runs (177 to 213 atoms): 55 to 606 s each on 16 vCPUs (AMD EPYC, Intel Xeon).", "a search for a fragment's poses with the learned potential PET-MAD (148 atoms): 2,035 s on 16 vCPUs (AMD EPYC).", "a search for a step's saddles with the learned potential PET-MAD, 3 runs (148 to 213 atoms): 4,491 to 6,448 s each on 16 vCPUs (AMD EPYC).", "a search for a fragment's poses among spectators with the learned potential PET-MAD (213 atoms): 1,321 s on 16 vCPUs (AMD EPYC).", "rev-vdW-DF2 search for a saddle and its ends in our DFT code, with the learned potential PET-MAD choosing the steps, 2 runs (213 atoms): 3,373 to 5,553 s each on 16 vCPUs (AMD EPYC, Intel Xeon).", "r²SCAN+rVV10 single point on a slab in our DFT code, with a search for lower electronic states, 2 runs (177 to 213 atoms): 535 to 580 s each on 16 vCPUs (Intel Xeon).", "optB88-vdW single point on a slab in our DFT code, with a search for lower electronic states, 2 runs (177 to 213 atoms): 42 to 232 s each on 16 vCPUs (AMD EPYC, Intel Xeon).", "RPBE single point on a slab in our DFT code, with a search for lower electronic states, 2 runs (177 to 213 atoms): 44 to 224 s each on 16 vCPUs (Intel Xeon).", "rev-vdW-DF2 force constants of an adsorbate by finite differences in our DFT code, 6 runs (213 atoms): 1,586 to 4,228 s each on 16 vCPUs (Intel Xeon)."]}